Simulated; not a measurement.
{"formula": "Ti3SiN2", "space_group": "P6_3/mmc", "property": "relaxed structure and formation energy", "method": {"name": "r²SCAN", "program": "dft", "known_error": "On compounds other than oxides and halides in our tests, it missed measured formation enthalpies by 0.06 eV per atom and volumes by 1.6% on average. Its competing phases and elements may have used any of our builds. Put on one zero, their energies agreed within 0.13 meV per atom in nine of ten, but about one magnetic run in fifty ended in another state."}, "notes": ["A learned potential took the relaxation's first steps, and DFT finished it. No distortion of lower symmetry was looked for, except any that an order of spins or orbitals brings, so the crystal may be unstable against one.", "The hull is built from a list of measured and predicted phases of these elements, in the same method. Most of those were relaxed by a learned potential and then loosely by DFT, which in a few left the potential's cell as it was.", "In our tests the cohesive energies of 22 transition metals missed by 0.4 eV per atom on average, and a compound carries its elements' errors in proportion.", "The states at the Fermi level are averaged over about 0.1 eV.", "A label such as Ti1 counts that element's sites, in the structure's order.", "The formation energy is relative to ω-Ti (lower in r²SCAN than its usual form), diamond Si and N₂ molecules.", "Our list of phases has no other structure of this formula, so none was compared."], "structure": {"cell": {"a": 2.97, "c": 17.755}, "sites": [["Ti", "2a", 0, 0, 0], ["Ti", "4f", "1/3", "2/3", 0.1366], ["Si", "2b", 0, 0, 0.25], ["N", "4f", "1/3", "2/3", 0.569]], "relaxed_in": "r²SCAN", "before_relaxation": {"source": "a calculated one from the Open Quantum Materials Database", "space_group": "P6_3/mmc", "cell": {"a": 2.975, "c": 17.795}, "sites": [["Ti", "2a", 0, 0, 0], ["Ti", "4f", "1/3", "2/3", 0.1367], ["Si", "2b", 0, 0, 0.25], ["N", "4f", "1/3", "2/3", 0.5694]]}}, "values": {"formation_energy_eV_per_atom": -1.518, "energy_above_hull_meV_per_atom": 42, "cohesive_energy_eV_per_atom": 6.23, "band_gap_eV": 0.0, "states_at_fermi_level_per_eV_per_atom": 0.39, "unenhanced_sommerfeld_coefficient_mJ_per_K2_per_mol_of_atoms": 0.91, "density_g_per_cm3": 4.89, "volume_Å3_per_atom": 11.3, "magnetic_order": "none", "dimensions_of_bonding": 3, "is_polar": false, "nearest_neighbours_Å": {"Ti–N": 2.09, "Ti–Si": 2.64}, "neighbours": {"Ti1": "6 N at 2.11 Å and 12 Ti at 2.97 Å [TiN₆ octahedron]", "Ti2": "3 N at 2.09 Å, 3 Si at 2.64 Å and 9 Ti at 2.97 Å", "Si": "6 Ti at 2.64 Å and 6 Si at 2.97 Å [anticuboctahedron]", "N": "6 Ti (3 at 2.09 and 3 at 2.11 Å) [NTi₆ octahedron]"}, "lowest_mixture_of_other_formulas": [{"formula": "TiN", "space_group": "Fm-3m", "share_of_atoms": 0.667, "formation_energy_eV_per_atom": -1.943, "structure_is_from": "the Materials Project"}, {"formula": "TiSi", "space_group": "Pnma", "share_of_atoms": 0.333, "formation_energy_eV_per_atom": -0.796, "structure_is_from": "the Materials Project"}], "energy_above_that_mixture_meV_per_atom": 42}, "notes_on_the_results": {"notes": ["Through its 6 N, Ti1 shares edges with 12 Ti, and corners with 6 Ti (Ti–N–Ti 179°). Through its 3 N, Ti2 shares edges with 3 Ti, and corners with 9 Ti (Ti–N–Ti 90 to 179°). That count leaves out Si.", "The relaxed crystal is itself among the listed phases, one from OQMD.", "No lower state came from starting with parallel spins."]}, "run_times": {"relaxation_and_ground_state": ["The learned potential PET-MAD, first guess at the structure, which DFT may not use (12 atoms): 13 s on 4 vCPUs (Intel Xeon).", "r²SCAN single point, 4 runs (12 atoms): from 4 s (288 k-points, light settings) to 11 s (288 k-points, spin-polarised, light settings) on 4 vCPUs, summing to 29 s.", "r²SCAN single point (12 atoms, 288 k-points, spin-polarised, light settings): 4 s on 16 vCPUs (Intel Xeon).", "r²SCAN relaxation (12 atoms, 441 k-points, 7 steps): 18 s on 4 vCPUs (AMD EPYC 9R14).", "r²SCAN relaxation (12 atoms, 867 k-points, 4 steps): 9 s on 16 vCPUs (Intel Xeon).", "r²SCAN single point with band energies (12 atoms, 507 k-points, bands at 162 k-points): 13 s on 4 vCPUs (Intel Xeon 6975P-C).", "Together these used 8.3 vCPU-minutes."]}}